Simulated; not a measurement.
{"formula": "FrNiPdF5", "space_group": "Imma", "property": "Bader charges", "method": {"name": "r²SCAN+U (U = 2.4 eV on Ni), with Bader's analysis of the density", "program": "our DFT code", "known_error": "In our tests on over 100 crystals, our DFT code's and VASP's mean charges of an element differed by 0.01 e in the median, and by about 0.3 e at most, in perchlorates, where our DFT code's match a calculation with all the electrons."}, "notes": ["Sites are numbered by element in the order of the structure's list, and are given only where an element's atoms differ by 0.05 e or more.", "A Bader charge is not an oxidation state: in a salt it's usually smaller, and in an alloy it also counts how the atoms share the space.", "Our own script averages the atoms' charges, and gives any maximum of the density on a bond between two like atoms of a non-metal or metalloid to those atoms.", "The values leave out spin–orbit coupling.", "The remaining notes are on the crystal's structure and ground state.", "Nearly all the compounds of Fr from which the hull is built are copies of like elements' compounds, so a missing competing phase is likelier than usual.", "In our tests on five chlorides and bromides, the gap in r²SCAN with a U was up to 1.5 eV too narrow. We have tested no fluoride, whose gap may be several eV too narrow.", "r²SCAN+U can choose the wrong magnetic order, or give one to a crystal that really has none."], "structure": {"cell": {"a": 6.677, "b": 7.549, "c": 10.549}, "sites": [["Fr", "4e", 0, 0.25, 0.6212], ["Ni", "4a", 0, 0, 0], ["Pd", "4c", 0.25, 0.25, 0.25], ["F", "4e", 0, 0.25, 0.9318], ["F", "16j", 0.221, 0.0635, 0.1205]], "relaxed_in": "r²SCAN+U (U = 2.4 eV on Ni)", "starting_structure": "a guess, made by putting other elements into another crystal's structure, with its cell estimated from like compounds, by learned potentials and a fit to DFT's volumes"}, "values": {"mean_charges_e": {"Fr": 0.96, "Ni": 1.51, "Pd": 1.1, "F": -0.71}, "charges_of_unlike_sites_e": {"F1": -0.79, "F2": -0.7}, "mean_basin_volumes_Å3": {"Fr": 38.0, "Ni": 8.8, "Pd": 18.0, "F": 13.6}}, "ground_state": {"method": "r²SCAN+U", "program": "our DFT code", "energy_above_hull_meV_per_atom": 0, "magnetic_order": "antiferromagnetic"}, "run_times": {"this_property": ["Our DFT code, r²SCAN+U single point with Bader charges (16 atoms, 144 k-points, spin-polarised): 37 s on 16 vCPUs (Intel Xeon)."]}}